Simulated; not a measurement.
{"material": "amorphous Sn₅₄Zn₄₆ oxide", "nominal_atomic_percent": {"O": 60.63, "Sn": 21.26, "Zn": 18.11}, "how_its_cells_were_made": "The learned potential PET-MAD-S 1.6 cooled 6 melts of about 99 atoms (starting temperature 3200 to 3700 K) at 71 to 230 K/ps, with its pressure corrected to DFT's, to 45% of their starting temperature, and then to 300 K in a few ps. VASP, in r²SCAN+rVV10 without spin, then relaxed each glass's atoms and volume at 0 K. Springs kept the hot anions from pairing. So fast a quench leaves more disorder than a real glass has, and the composition may really crystallise or unmix.", "cell": "Number 3 of 6. One cell's values scatter about the glass's.", "atoms_in_the_cell": {"O": 60, "Sn": 21, "Zn": 18}, "structure": {"method": "A learned potential's quench, last relaxed in r²SCAN+rVV10 by our DFT code.", "cubic_cell_side_angstrom": 10.587, "positions_angstrom": {"O": [[0.02, 7.79, 5.27], [9.85, 2.14, 1.57], [2.04, 8.65, 7.62], [1.86, 1.41, 1.85], [9.89, 7.35, 9.98], [10.49, 5.24, 4.15], [4.56, 3.12, 8.02], [1.73, 6.11, 10.01], [4.71, 1.43, 2.43], [3.19, 3.86, 2.46], [8.39, 3.92, 3.31], [2.49, 3.48, 10.28], [8.69, 9.49, 0.4], [3.96, 2.7, 5.18], [3.4, 9.02, 1.98], [1.18, 2.7, 4.29], [8.68, 4.32, 6.12], [2.96, 5.51, 5.07], [5.34, 7.97, 3.99], [5.93, 3.45, 0.28], [9.71, 1.96, 6.85], [9.4, 7.27, 2.19], [7.3, 9.76, 8.54], [8.17, 1.88, 9.27], [8.5, 5.0, 0.6], [4.51, 5.91, 0.33], [9.85, 9.76, 8.23], [6.52, 6.88, 1.55], [7.29, 1.26, 1.58], [2.55, 6.43, 2.55], [5.59, 4.89, 3.27], [2.06, 3.43, 7.23], [6.83, 7.08, 9.48], [0.52, 5.88, 7.04], [0.61, 4.57, 1.43], [2.71, 0.62, 9.79], [3.31, 5.99, 7.63], [8.42, 6.92, 7.39], [6.76, 1.59, 7.18], [5.74, 8.03, 7.01], [5.94, 9.49, 1.61], [5.7, 5.06, 6.2], [4.3, 8.6, 9.67], [1.43, 9.0, 10.49], [0.75, 0.02, 5.31], [7.0, 4.56, 8.72], [9.33, 1.19, 4.15], [0.07, 1.02, 10.0], [2.69, 8.29, 4.99], [7.76, 6.52, 4.78], [6.06, 10.58, 4.54], [3.23, 0.2, 4.24], [0.41, 9.47, 2.78], [8.33, 9.68, 5.92], [8.2, 9.56, 3.35], [10.48, 3.83, 9.32], [4.4, 10.48, 6.8], [5.42, 0.81, 9.53], [1.89, 0.8, 7.42], [6.67, 2.56, 4.6]], "Sn": [[6.5, 6.27, 7.61], [7.7, 8.39, 1.87], [8.82, 0.96, 0.33], [6.99, 4.57, 4.64], [2.04, 6.95, 6.32], [9.87, 9.51, 4.57], [5.29, 9.63, 8.34], [3.02, 2.08, 3.47], [8.45, 0.5, 7.38], [0.81, 2.69, 0.38], [1.14, 10.23, 8.91], [2.71, 5.17, 0.9], [6.24, 2.59, 8.94], [6.57, 5.4, 0.13], [9.53, 6.18, 5.78], [8.57, 8.27, 8.94], [9.48, 5.25, 2.35], [3.77, 4.26, 6.5], [4.72, 9.74, 3.31], [2.55, 10.03, 6.04], [7.45, 1.05, 3.56]], "Zn": [[5.52, 0.7, 0.8], [5.24, 3.39, 2.12], [2.68, 7.62, 9.34], [1.92, 8.22, 3.1], [10.11, 5.53, 10.07], [9.17, 3.49, 7.94], [1.57, 4.79, 8.51], [4.33, 6.33, 3.67], [9.65, 3.12, 4.73], [0.31, 1.04, 2.98], [0.99, 2.06, 6.23], [5.37, 1.47, 5.81], [2.56, 10.37, 0.9], [4.8, 7.87, 0.84], [3.04, 2.11, 8.66], [6.76, 8.45, 5.31], [1.74, 4.78, 3.72], [10.55, 8.43, 0.98]]}}, "density": {"method": "The volume that VASP's r²SCAN+rVV10 gave after the learned potential's quench.", "known_error": "It was 4% from the measured density (root mean square) in 45 oxide glasses and dense films.", "g_per_cm3": 6.48}, "thermal_conductivity": {"method": "Calculated by the harmonic theory of Allen and Feldman, in r²SCAN+rVV10 without spin, by our plane-wave PAW DFT code. That relaxed the cell's atoms again at its volume, to 0.003 eV/Å, and found its force constants by perturbation theory, at 500 eV and Γ. They were interpolated to 4×4×4 wavevectors, with the long-ranged forces of the Born charges. A mode's diffusivity sums its couplings to the others by the heat flux, and we gave that sum's delta function a Gaussian's standard deviation of 1 meV, which is four spacings of the lower half of the modes. The modes have Bose–Einstein statistics, and the structure is frozen at every temperature. Anharmonicity, the long free paths of sound waves, any electrons' heat and a film's interfaces are left out.", "known_error": "It usually reads low, and it failed its check on films. For about 55 bulk oxide glasses at room temperature, it gave a median 0.8 of the measured value, and 0.65 to 1.1 for eight in ten. About a quarter of those were measured as diffusivities, which we multiplied by our own heat capacities. For 19 oxide and nitride films the median was 0.8 too, but that range was 0.5 to 1.6, and it predicted the changes between one laboratory's films no better than assuming none. In–Zn and In–Ga–Zn oxides read 0.45 to 0.75, and no oxide of Hf or Zr could be checked. Other temperatures are nearly unchecked, and the cold values can be much lower still, as Si₃N₄'s was at 100 K.", "at_300_k_w_per_m_k": 0.907, "along_x_y_and_z_at_300_k_w_per_m_k": [0.891, 0.969, 0.86], "by_temperature_w_per_m_k": {"100 K": 0.514, "150 K": 0.677, "200 K": 0.785, "250 K": 0.857, "300 K": 0.907, "400 K": 0.967, "500 K": 0.999, "600 K": 1.02}}, "dielectric_response": {"method": "Perturbation theory in r²SCAN+rVV10 by our DFT code, on a shifted 2×2×2 mesh, with the ions' part from the harmonic modes at Γ. One soft mode can dominate that part in a cell.", "known_error": "These weren't themselves checked against measurements. In 356 oxide cells both constants were a median 2% above those of a method in VASP, whose static constant erred by about 25% against measured oxides. That one was 1.6 to 1.8 times too high for five of nine films with much La or Zr, and only 0.4 to 0.6 of the four highest measured constants, those of Nb₂O₅, SrTa₂O₆, LaLuO₃ and a bismuth borate.", "electronic_dielectric_constant": 4.41, "static_dielectric_constant": 16.8, "mean_born_charges_e": {"O": -2.1, "Sn": 4.06, "Zn": 2.26}}, "notes_on_the_results": {"remarks": ["1 of the 6 melts showed Bragg peaks at first, and ended amorphous only when cooled again, faster."]}, "run_times": ["r²SCAN+rVV10 relaxation, perturbation theory with a field and Allen–Feldman sums in our DFT code (99 atoms): 727 s on 16 vCPUs (AMD EPYC)."]}